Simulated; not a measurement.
{"formula": "Au3ScO6", "space_group": "P-1", "property": "point defect", "of": {"defect": "Zr on Sc's site"}, "method": {"name": "HSE06 supercell at one k-point, with the atoms held where r²SCAN left them after a search in PBEsol, and corrected for its size", "program": "VASP 6.6.1, with our DFT code for the band gap and the permittivities, and pydefect 0.10.1 for the correction"}, "notes": ["Charges from +1 to −1 were calculated, in a supercell of 60 atoms whose images lie 9.6 Å apart. There, at one mean-value k-point, away from Γ, VASP relaxed ten defect structures with PBEsol, and then, with r²SCAN, the best at each charge that the defect held. A relaxation stops, often at its first step in the second functional, once it is predicted to gain under 4 meV more in the first or 8 meV in the second, and that gain is counted. One that runs out of steps may have up to 50 meV left. The size correction (after Kumagai and Oba) uses a static permittivity of 9.4 to 12.9 by axis.", "Only the nearest neighbours are listed, so longer bonds may be left out.", "The remaining notes are on the crystal's structure and ground state.", "In our tests on compounds of Rh, Ir, Pd, Pt or Au with oxygen or a halogen, the gap in r²SCAN was typically 30 to 50% narrower than HSE06's, which may itself be too wide."], "caution": "Some of these results are doubtful; see the notes after them.", "structure": {"cell": {"a": 4.367, "b": 5.727, "c": 5.832, "alpha": 67.9, "beta": 87.1, "gamma": 90.82}, "sites": [["Au", "1a", 0, 0, 0], ["Au", "1e", 0.5, 0.5, 0], ["Au", "1f", 0.5, 0, 0.5], ["Sc", "1g", 0, 0.5, 0.5], ["O", "2i", 0.1793, 0.1435, 0.6517], ["O", "2i", 0.2393, 0.6884, 0.154], ["O", "2i", 0.3172, 0.6549, 0.6745]], "relaxed_in": "r²SCAN", "starting_structure": "a guess, made by putting other elements into another crystal's structure, and relaxing or resizing it with learned potentials"}, "values": {"host_band_gap_eV": 2.54, "stable_charges": [1, 0], "further_charges_may_be_stable": true, "transition_levels": [{"charges": "+1/0", "above_valence_band_eV": 1.97, "below_conduction_band_eV": 0.57}]}, "ground_state": {"method": "r²SCAN", "program": "our DFT code", "energy_above_hull_meV_per_atom": 0, "magnetic_order": "none"}, "notes_on_the_results": {"notes": ["VASP then ran HSE06 on two of the defect's structures and on the perfect cell, with the atoms held. Those are the states that were stable in r²SCAN or might become so, with any other spin that lay lowest in PBEsol but that neither of the two could hold, and the hybrid hasn't tested any other charge. The valence-band top is the perfect cell's highest level, moved by r²SCAN's step from its k-point to the true top, and the gap of 2.5 eV is HSE06's by our DFT code. These values leave out spin–orbit coupling, which narrows the ground state's gap by 0.02 eV.", "As the Fermi level rises through the gap, the defect's charge goes from +1 to 0. (+1/0) lies 1.97 eV above the valence-band top and 0.57 eV below the conduction-band bottom. No negative state was found to be stable in the gap (but no starting structure put a second electron into the first one's distortion).", "Counting from the valence-band top, the study from r²SCAN's energies, in the same gap, has (+1/0) at 1.90 eV. That study's energy at a charge of 0 isn't plain r²SCAN's, whose self-interaction tends to spread a carrier. The trapped electron's energy is taken from its orbital, as calculated in the same structure without that carrier. Not all of that study's levels are settled.", "At a charge of +1, it has 6 O at 2.08 to 2.12 Å, where Sc had 6 O at 2.08 to 2.13 Å. At a charge of 0, with one unpaired electron and 49% of the atoms' spin on one Au, it has 6 O at 2.02 to 2.15 Å, where Sc had 6 O at 2.08 to 2.13 Å.", "With self-interaction taken out, the study in r²SCAN traps an electron 0.64 eV from the conduction-band bottom, at a charge of 0. Methods can differ by half an eV or more on such a carrier, even on one structure.", "Where Zr has a partly filled d or f shell, its levels are less sure, since its structures and spins come from semilocal functionals, and a hybrid too can misplace such a shell. At a charge of −1 the extra electrons spread widely from each of the search's usual starting structures that settled in PBEsol, whose conduction band lies too low. So four distorted starting structures were relaxed again at a k-point where that band lies 0.17 eV higher. None gave a settled structure with those electrons localised in the gap. A DX centre isn't ruled out.", "HSE06 often makes so wide a gap too narrow, by a few tenths of an eV or, in the widest, by over 2 eV, so levels may lie further from one edge or both than is given, and one just inside the true gap may be missed."], "on_the_method": {"known_error": "Twenty donors' levels were 0.13 eV from measured ones on average, but the eight deeper than 0.1 eV were 0.3 off and the worst 1.2."}}, "run_times": {"this_property": ["Our DFT code, r²SCAN single point (10 atoms, 72 k-points): 9 s on 4 vCPUs (AMD EPYC).", "Our DFT code, HSE06 single point with band energies (10 atoms, 120 k-points, bands at 4 k-points): 76 s on 16 vCPUs (AMD EPYC).", "Our DFT code, r²SCAN single point with band energies (10 atoms, 140 k-points, bands at 4 k-points): 14 s on 4 vCPUs (AMD EPYC).", "Our DFT code, r²SCAN DFPT Γ-point phonons, permittivity and Born charges with their ground state (10 atoms, 180 k-points, further k-points of its own for the field's response): 63 s on 16 vCPUs (AMD EPYC).", "pydefect, finite-size charge corrections, 15 runs: 2 to 3 s each on 4 vCPUs, summing to 32 s.", "Its runs, timed or not, include those on the perfect crystal, and the semilocal search for the defect's structures."]}}